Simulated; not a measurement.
{"formula": "Y3In3USe8", "space_group": "R-3m", "property": "altermagnetism and spin splitting", "method": {"name": "r²SCAN+rVV10", "program": "dft", "known_error": "Its classing of a given order agreed with a second analysis for all 137 antiferromagnets in our tests, so it is as sure as the calculated order and structure."}, "notes": ["The values leave out spin–orbit coupling.", "The remaining notes are on the crystal's structure and ground state.", "A partly filled 5f shell has several states in r²SCAN, and a calculation can end in one that is up to 0.1 eV per atom above the lowest, with another gap and another ranking of the magnetic orders.", "The moments on uranium are the spins alone, without the orbital moment, which opposes the spin and is usually as large or larger. The real moments on uranium, and their order, may be quite different, or they may vanish.", "r²SCAN puts the filled 5f levels of uranium too high and the empty ones too low, so the real gap may be much wider than r²SCAN's.", "r²SCAN+rVV10 can choose the wrong magnetic order, or give one to a crystal that really has none."], "caution": "The crystal's structure or ground state is in some doubt; see the notes after the results.", "structure": {"cell": {"a": 8.224, "c": 22.948}, "sites": [["Y", "9d", 0.5, 0, 0.5], ["In", "9e", 0.5, 0, 0], ["U", "3b", 0, 0, 0.5], ["Se", "6c", 0, 0, 0.2364], ["Se", "18h", 0.1655, 0.8345, 0.5696]], "relaxed_in": "r²SCAN+rVV10", "starting_structure": "a calculated one from the Alexandria database"}, "values": {"is_altermagnet": false, "largest_spin_moment_within_a_sphere_μB": 2.01}, "ground_state": {"method": "r²SCAN+rVV10", "program": "dft", "energy_above_hull_meV_per_atom": 58, "magnetic_order": "antiferromagnetic"}, "notes_on_the_results": {"notes": ["In the calculated order, spins are opposed in 2/3 of the U–U pairs at 8.22 Å and in 1/3 at 9.00 Å. The real crystal's pattern can be another.", "It isn't an altermagnet, since a translation takes one spin's atoms to the other's, which makes the two spins' bands the same at every k-point. None of the orders that were searched is one.", "The remaining notes are on the crystal's structure and ground state.", "A distortion to a lower symmetry strains the crystal by up to 0.3%, which is averaged out in the structure that is given.", "The ground state's band edges weren't searched for again with spin–orbit coupling, so its gap with that may be too wide."]}}